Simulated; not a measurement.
{"formula": "SrMgAu2", "space_group": "R-3m", "property": "plasma frequency and Fermi velocity", "method": {"name": "r²SCAN", "program": "The DFT code and BoltzTraP2 26.3.1", "known_error": "In our tests on 28 metals, its plasma frequencies missed the measured ones by 13% in the median and were mostly too high, most of all in the magnets Fe and FeSn, at 1.7 and 2.6 times the measured."}, "notes": ["BoltzTraP2 interpolated the bands from 208 irreducible k-points. The sums over the Fermi surface are at 300 K, without spin–orbit coupling. The plasma frequency is Drude's, unscreened. All electrons are taken to have one mean free path λ, which isn't calculated. Correlations that make electrons heavier are left out."], "caution": "The crystal's structure or ground state is in some doubt; see the notes after the results.", "structure": {"cell": {"a": 4.666, "c": 15.771}, "sites": [["Sr", "3a", 0, 0, 0], ["Mg", "3b", 0, 0, 0.5], ["Au", "6c", 0, 0, 0.2058]], "relaxed_in": "r²SCAN", "starting_structure": "a calculated one from the Alexandria database"}, "values": {"plasma_frequency_eV": 5.58, "rms_fermi_velocity_1e5_m_per_s": 8.39, "resistivity_times_mean_free_path_1e-16_ohm_m2": 14.1, "lowest_plasma_frequency_eV": 3.86, "highest_plasma_frequency_eV": 6.26, "resistivity_times_mean_free_path_along_best_axis_1e-16_ohm_m2": 11.6, "resistivity_times_mean_free_path_along_worst_axis_1e-16_ohm_m2": 24.3}, "ground_state": {"method": "r²SCAN", "program": "dft", "energy_above_hull_meV_per_atom": 17, "magnetic_order": "none"}, "notes_on_the_results": {"notes": ["The plasma frequency is 6.26 eV in the ab plane and 3.86 along c, with a root mean square of 5.58. On their own k-mesh, these sums have 0.42 states per eV and atom at the Fermi level.", "The resistivity times λ is 11.6 × 10⁻¹⁶ Ω m² in the ab plane and 24.3 along c, with a harmonic mean of 14.1.", "The remaining notes are on the crystal's structure and ground state.", "The crystal lies 17 meV per atom above another structure of this formula, one built by analogy with a form of SrAu₂Cd, in space group Pnma."]}, "run_times": {"this_property": ["r²SCAN single point with band energies, 3 runs (4 atoms, 675 k-points): from 9 s (bands at 80 k-points) to 17 s (bands at 320 k-points) on 4 vCPUs (AMD EPYC), summing to 38 s.", "BoltzTraP2, band interpolation and Boltzmann transport, 2 runs (4 atoms, 3 bands): 8 s (80 irreducible k-points) and 9 s (208 irreducible k-points) on 4 vCPUs (Intel Xeon).", "Together these used 3.7 vCPU-minutes."]}}